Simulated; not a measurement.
{"formula": "VCrRh6", "space_group": "P-6m2", "property": "magnetocrystalline anisotropy and orbital moments", "method": {"name": "r²SCAN with spin–orbit coupling, in the projected form, by second variation, summed by tetrahedra", "program": "dft", "known_error": "On 20 ferromagnetic metals in our tests, given their measured structures and orders, it had the measured easy direction for 16 and the anisotropy constant within a factor of two for 10, but another order can reverse its sign. r²SCAN has no unique form for spins that can tilt. On 60 random magnets with small cells, in the DFT code but with smearing, older PAW data and coarser k-meshes, the spin–orbit part in its multicollinear form, which we trust less, differed from the projected form's by a median of 21%, and had the other sign for 6. In the projected form, second variation came within 10% of self-consistent runs for 56 of the 58 of those that had both."}, "notes": ["In the calculated order, spins are opposed in all of the Cr–Cr pairs at 4.28 Å and in none at 5.39 Å. The real crystal's pattern can be another.", "The anisotropy is for 0 K, and includes the dipolar energy. We haven't tested the orbital moments against measurements.", "An element's sites are numbered as they come in the structure.", "The remaining notes are on the crystal's structure and ground state.", "r²SCAN puts the magnetic metals Cr, Fe and Co too low in energy beside many of their compounds, so one that has been made can seem unstable, most of all where that element is among its competing phases.", "r²SCAN can give a metal moments that are too large, or that the real one lacks, and can choose the wrong order."], "structure": {"cell": {"a": 5.387, "c": 4.28}, "sites": [["V", "1a", 0, 0, 0], ["Cr", "1d", "1/3", "2/3", 0.5], ["Rh", "3j", 0.4981, 0.5019, 0], ["Rh", "3k", 0.8338, 0.1662, 0.5]], "relaxed_in": "r²SCAN", "starting_structure": "a calculated one from the Open Quantum Materials Database"}, "values": {"anisotropy_constant_MJ_per_m3": 0.28, "anisotropy_energy_meV_per_magnetic_atom": 0.19, "easy_axis": "c", "direction_is_clear_of_the_k_point_error": true, "orbital_moments_μB": {"spins along c": {"Cr": 0.008, "Rh2": 0.013}, "spins along a": {"Cr": 0.011, "Rh2": 0.01}}}, "ground_state": {"method": "r²SCAN", "program": "dft", "energy_above_hull_meV_per_atom": 12, "magnetic_order": "antiferromagnetic"}, "notes_on_the_results": {"notes": ["Spin–orbit coupling is added to the collinear state by second variation. In r²SCAN the spin moments within atomic spheres are Cr ±2.49, Rh2 ±0.05 μB.", "The easy axis is c. Spins at right angles to it, along a, cost 0.191 meV per magnetic atom more, so K = 0.284 MJ/m³, to within about 0.046 from the k-points and how they are summed.", "In meV per magnetic atom, the energy along a less that along c is made of +0.177 from spin–orbit coupling in second variation with smearing, +0.032 from removing the smearing and −0.018 from the dipolar fields between the atoms (without a sample's shape). Half the change in each element's spin–orbit energy is V +0.003, Cr −0.061, Rh +0.246. That splits what two elements cause together equally between them, and would add up to the first part if second order were exact.", "Orbital moments are means over a site's atoms, projected on orthogonalised (Löwdin) atomic orbitals, in second variation, and positive where parallel to the atom's spin.", "The dipolar part is summed over the spin density of the run without spin–orbit coupling. It leaves out each atom's field on itself, taking an atom to be all the points that lie nearest to it.", "In its projected form, r²SCAN sees the spin density only along the direction that is being tested, so a tilt of the spins away from that direction has no exchange field.", "The finest k-mesh has 1,960 points. The directions' energies are summed on it by tetrahedra, which have no smearing but converge more slowly with the k-mesh. The density, the spin and orbital moments and the elements' shares have a Gaussian smearing of 0.1 eV. The PAW data and the cutoff, of 528 eV, are the defaults of the DFT code."]}, "run_times": {"this_property": ["r²SCAN single point (16 atoms, 245 k-points, spin-polarised): 64 s on 4 vCPUs (Intel Xeon).", "NumPy and SciPy, dipolar sum over the spin density: 13 s on 4 vCPUs (Intel Xeon).", "r²SCAN single point with force-theorem magnetic anisotropy, continued from the converged state (16 atoms, 245 k-points, 1,960-point k-mesh for the non-self-consistent bands, spin-polarised): 10 min on 4 vCPUs (Intel Xeon).", "Together these used 47 vCPU-minutes."]}}